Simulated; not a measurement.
{"formula": "La8RuSn2", "space_group": "C2/m", "property": "electric field gradients and quadrupole couplings", "method": {"name": "r²SCAN", "program": "dft", "known_error": "In our tests on 74 crystals, 83 quadrupole couplings of various elements lay typically 10% from the measured ones, and within 25% four times in five, though small ones can be far off."}, "notes": ["The gradients are for atoms at rest. Vzz is the tensor's principal value of largest size. A coupling is the size of eQVzz/h, for the isotope's tabulated quadrupole moment Q (Stone, IAEA, INDC(NDS)-0833, 2021). A site's number counts its element's sites in the structure's order.", "Spin–orbit coupling is left out, which can move the gradients at and beside Sn. In our tests it moved some heavy elements' by next to nothing, and Bi's in Bi₂Se₃ by over half."], "caution": "Some of these results are doubtful; see the notes after them.", "values": {"sites": {"La1": {"Vzz_1e21_V_per_m2": 7.42, "asymmetry": 0.18, "Vzz_axis": "towards a neighbouring Ru", "isotope": "139La", "quadrupole_coupling_size_MHz": 37.0, "highest_NQR_line_MHz": 7.9}, "La2": {"Vzz_1e21_V_per_m2": 8.26, "asymmetry": 0.23, "Vzz_axis": "at 51° to its shortest bond (to Ru)", "isotope": "139La", "quadrupole_coupling_size_MHz": 41.1, "highest_NQR_line_MHz": 8.76}, "La3": {"Vzz_1e21_V_per_m2": 7.05, "asymmetry": 0.65, "Vzz_axis": "at 34° to its shortest bond (to La)", "isotope": "139La", "quadrupole_coupling_size_MHz": 35.1, "highest_NQR_line_MHz": 7.2}, "La4": {"Vzz_1e21_V_per_m2": -8.77, "asymmetry": 0.27, "Vzz_axis": "at 73° to its shortest bond (to La)", "isotope": "139La", "quadrupole_coupling_size_MHz": 43.7, "highest_NQR_line_MHz": 9.3}, "Ru": {"Vzz_1e21_V_per_m2": 13.0, "asymmetry": 0.98, "isotope": "101Ru", "quadrupole_coupling_size_MHz": 145, "highest_NQR_line_MHz": 38.4}, "Sn": {"Vzz_1e21_V_per_m2": -5.38, "asymmetry": 0.85}}}, "structure": {"cell": {"a": 18.651, "b": 5.704, "c": 6.984, "beta": 111.4}, "sites": [["La", "4i", 0.093, 0, 0.3948], ["La", "4i", 0.1415, 0, 0.9116], ["La", "4i", 0.2874, 0, 0.7598], ["La", "4i", 0.5002, 0, 0.7766], ["Ru", "2a", 0, 0, 0], ["Sn", "4i", 0.3239, 0, 0.3131]], "relaxed_in": "r²SCAN", "starting_structure": "a calculated one from the Alexandria database"}, "ground_state": {"method": "r²SCAN", "program": "dft", "energy_above_hull_meV_per_atom": 58, "magnetic_order": "none"}, "notes_on_the_results": {"notes": ["At Ru and Sn, a coarser mesh of k-points may change the gradient by up to a quarter, or by 0.04 × 10²¹ V/m² where it is small.", "Where the asymmetry is near 1, Vzz's sign and axis say little."]}, "run_times": {"this_property": ["r²SCAN single point with electric field gradients, 2 runs (11 atoms): 16 s (243 k-points) and 33 s (540 k-points) on 16 vCPUs (Intel Xeon)."]}}